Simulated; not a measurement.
{"property": "core-level binding energies and their shifts (XPS)", "surface": "hydroxylated bixbyite In₂O₃(111), with 3.4 bridging OH per nm²", "species": "What this step leaves on the surface.", "step": "First ligand exchange, on hydroxylated bixbyite In₂O₃(111), with 3.4 bridging OH per nm²: MgCp₂ binds at O–H and loses Cp as CpH", "equation": "O–H* + MgCp₂ → O–Mg(C₅H₅)* + CpH", "notation": "A star marks what is bound to the surface. Cp is cyclopentadienyl.", "molecules": ["MgCp₂, bis(cyclopentadienyl)magnesium", "CpH, cyclopentadiene"], "structure_from": "r²SCAN+rVV10 in our DFT code relaxed it, after a search with a learned potential. In that functional the step's energy is -0.95 eV, where a negative one is downhill. That doesn't show that the step occurs, and the product may have lower forms.", "series": ["Core levels after a step on several surfaces: MgCp₂ binds at X–H and loses Cp as CpH, changing the surface"], "slab": "The slab was cut from the bulk crystal, with 3 trilayers, of which the lowest is held. Water was split on it, at places that were sought with the learned potential PET-MAD and ranked in r²SCAN+rVV10. Its back has the same ending, which is held too. Here its cell has 78 O, 48 In, 16 H, Mg and 5 C in all, on 1.78 nm², which makes 0.56 of the added species per nm².", "definition": "A binding energy is the energy that takes one electron out of that atom's core shell, with the other electrons relaxed and the nuclei held, as in the main line of an X-ray photoelectron spectrum (XPS). It counts from the clean face's vacuum level, with the substrate's own lines held where they are on the clean face, as spectra are aligned in practice. A measured spectrum counts from the sample's Fermi level, and so lies several eV lower, so it's the distances between the lines here, the substrate's included, that compare with one. A shift is this line less the other, so that a positive one is a higher binding energy. Its initial-state part is the change in the depth of the shell's Kohn–Sham level without a hole, and its final-state part is the rest, which is negative where the hole is better screened. Satellites, multiplets and vibrations are left out.", "method": "Plane-wave PAW DFT in VASP 6.6.1, in r²SCAN, HSE06 and PBEsol, all on that one structure, with a cutoff of 450 eV, real-space projectors, Gaussian smearing of 0.05 eV, the Γ point, and the Coulomb kernel cut off across the vacuum. The PAW files are O, In_d, H, Mg_GW and C. Each energy is the difference of two self-consistent total energies, with and without the hole (ΔSCF). The hole is spherical and has no spin, and the rest of the core is frozen. The runs have no spin. The electron leaves the slab. Our own classical correction turns the thin slab, with a hole in every cell, into a thick solid with one hole. It treats the hole as a charge in a layered dielectric (after Komsa and Pasquarello, Phys. Rev. Lett. 110, 095505, 2013), whose permittivity is the slab's own answer to a field in r²SCAN. With a hole the bands' fillings are held, with few or no empty bands, so VASP's warnings of too few bands and of their order are expected. The energy is minimised until a step gains under 3 meV, or for at most 16 steps (twice, if those still gain over 30), in PBEsol from the ground state's orbitals, and then in each other functional from the last one's. That aims at the state which grows out of the ground state, though where the hole pulls an empty level down, electrons can drift into it. Charges are Bader's, from critic2, and count the hole's own. They're only a rough guide to a shift, since a hole makes its atom's basin swell, and the border between two atoms of one element moves easily. So a species' gain of Bader electrons overstates what the hole draws from the slab, most of all where its atom is bonded to the surface. A bond here is a distance within about 0.4 Å of the sum of two covalent radii.", "scale": "The calculation gives only differences, so each functional is made to match one measured line of each element, which no shift depends on: Mg 2p3/2 at 49.5 eV from the Fermi level in magnesium (as given by the X-Ray Data Booklet), with HSE06 made to match r²SCAN on MgCp2 gas instead; C 1s at 290.84 eV in CH4 gas (as given by Wang and Chong, 2025); O 1s at 539.9 eV in H2O gas (as given by Ozaki et al., 2016); In 3d5/2 at 443.9 eV from the Fermi level in indium (as given by the X-Ray Data Booklet), with HSE06 made to match r²SCAN on InMe3 gas instead. ", "known_errors": "Our lab check was on OH, water and small molecules on oxides, half of them on TiO₂. r²SCAN missed 14 measured shifts between two lines of one element in one sample by 0.30 eV on average, or 11% of their mean size (HSE06 by 0.31 eV and PBEsol by 0.29 eV), and by 1.1 at most, and had the right sign in 14 of the 14 of 0.2 eV or more. It missed 4 distances between lines of unlike elements by 0.34 eV on average, or 0.16% (HSE06 by 0.26 eV and PBEsol by 0.53 eV), and by 0.5 at most. That met our own marks. It had no case like this one, with such a species on this sort of substrate, so these values' errors may be larger. The scale of Mg and In is set in a metallic crystal, and carries over to other materials less well. On such scales r²SCAN's binding energies of gases were off from measurements by -0.1 to +0.1 eV for Sn, -1.2 to -0.3 eV for Ti, -1.1 to -0.3 eV for Cr, +0.3 to +0.4 eV for Fe and +0.2 to +0.9 eV for Co (at most 0.3%), and no other element was tested. A distance between such a line and another element's has that error too, and shifts between like compounds should be surer. On the molecules by which we chose the PAW files, r²SCAN's shifts differed on average from those of all-electron PySCF, whose whole core relaxes, by 0.29 eV for Mg (12%; 4 molecules; 0.07 eV in the final-state part alone), 0.05 eV for C (1%; 10 molecules; 0.03 eV in the final-state part alone), 0.03 eV for O (2%; 8 molecules; 0.05 eV in the final-state part alone) and 0.04 eV for In (2%; 3 molecules; 0.08 eV in the final-state part alone). In tests on a few insulators and semiconductors, a line moved by 0.03 eV on average and 0.16 at most with the holes twice as far apart, at the same coverage (21 holes, in PBEsol); by 0.03 eV on average and 0.10 at most with a thicker slab (9 holes, in PBEsol); by 0.01 eV on average and 0.08 at most with a finer k-mesh (15 holes, in PBEsol); by 0.03 eV on average and 0.13 at most with a cutoff of 600 eV and exact projectors (9 holes, in r²SCAN). Between our thin slabs of one compound, the distance of the substrate's own lines from each other varies by up to about 0.4 eV (0.7 in SrTiO₃). No shift of a surface species from a free molecule was checked against measurements, and such a one also has the error of the face's vacuum level. The lines are for this coverage, and include the field of the species in the other cells. In three PBEsol tests outside metals, a quarter of the coverage moved a line by 0.14 to 0.37 eV, or 14 to 27% of the species' change to the vacuum level. A line also depends on its structure: bonds 0.02 Å shorter moved one molecule's Hf 4f by 0.22 eV.", "substrate": {"about": "Its own lines are of a hole on one atom near the clean slab's middle, which is only 4 Å under its outermost atoms, moved by their initial-state shifts to the mean of that element's atoms there.", "binding_energy_eV": {"In 3d5/2": {"r²SCAN": 448.24, "HSE06": 448.26, "PBEsol": 448.19}, "O 1s": {"r²SCAN": 533.87, "HSE06": 533.83, "PBEsol": 534.06}}, "standard_deviation_of_those_atoms'_levels_in_r²SCAN_eV": {"In": 0.26, "O": 0.22}, "electronic_permittivity_in_the_slab's_middle_in_r²SCAN": 4.4, "change_of_the_vacuum_level_from_the_clean_face's_in_r²SCAN_eV": 0.54}, "lines": [{"line": "Mg 2p3/2", "atom": "Mg1", "which_is": "Mg in C5H5Mg, bonded to 5 C, and to 2 O of the surface", "atoms_like_it_with_itself": 1, "bond_lengths_ang": {"C": [2.32, 2.33, 2.34, 2.35, 2.35], "surface O": [1.94, 1.95]}, "height_over_the_clean_face's_outermost_heavy_atom_ang": 1.4, "binding_energy_eV": {"r²SCAN": 54.61, "HSE06": 54.68, "PBEsol": 54.46}, "shifts": [{"from": "free MgCp2's Mg bonded to 10 C", "eV": {"r²SCAN": -2.05, "HSE06": -1.98, "PBEsol": -2.04}, "initial-state_part_in_r²SCAN_eV": -1.27, "final-state_part_in_r²SCAN_eV": -0.78}], "in_r²SCAN": {"bader_charge_without_and_with_the_hole_e": [1.66, 2.19], "species'_gain_of_bader_electrons_with_the_hole": 0.22, "correction_for_the_hole's_images_already_included_eV": 2.12}}, {"line": "C 1s", "atom": "C2", "which_is": "C in C5H5Mg, bonded to H, 2 C and Mg", "atoms_like_it_with_itself": 5, "bond_lengths_ang": {"H": [1.08], "C": [1.42, 1.42], "Mg": [2.34]}, "height_over_the_clean_face's_outermost_heavy_atom_ang": 3.6, "binding_energy_eV": {"r²SCAN": 288.52, "HSE06": 288.58, "PBEsol": 288.61}, "shifts": [{"from": "free MgCp2's C bonded to H, 2 C and Mg", "eV": {"r²SCAN": -1.45, "HSE06": -1.43, "PBEsol": -1.47}, "initial-state_part_in_r²SCAN_eV": -0.69, "final-state_part_in_r²SCAN_eV": -0.76}], "in_r²SCAN": {"bader_charge_without_and_with_the_hole_e": [-0.19, -1.29], "species'_gain_of_bader_electrons_with_the_hole": 0.08, "range_of_the_like_atoms'_initial-state_shifts_from_this_one_eV": [-0.12, 0.07], "correction_for_the_hole's_images_already_included_eV": 2.31}}, {"line": "O 1s", "atom": "O3", "which_is": "surface O bonded to H and In, and to Mg of the species", "atoms_like_it_with_itself": 1, "bond_lengths_ang": {"H": [0.96], "In": [2.17], "species Mg": [1.95]}, "height_over_the_clean_face's_outermost_heavy_atom_ang": 0.7, "binding_energy_eV": {"r²SCAN": 535.82, "HSE06": 535.77, "PBEsol": 535.81}, "shifts": [{"from": "the substrate's own line", "eV": {"r²SCAN": 1.95, "HSE06": 1.94, "PBEsol": 1.75}, "initial-state_part_in_r²SCAN_eV": 0.35, "final-state_part_in_r²SCAN_eV": 1.6}], "in_r²SCAN": {"bader_charge_without_and_with_the_hole_e": [-1.39, -0.83], "correction_for_the_hole's_images_already_included_eV": 1.97}}, {"line": "In 3d5/2", "atom": "In4", "which_is": "surface In bonded to 5 O", "atoms_like_it_with_itself": 1, "bond_lengths_ang": {"O": [2.09, 2.12, 2.13, 2.17, 2.27]}, "height_over_the_clean_face's_outermost_heavy_atom_ang": -1.5, "binding_energy_eV": {"r²SCAN": 448.75, "HSE06": 448.82, "PBEsol": 448.66}, "shifts": [{"from": "the substrate's own line", "eV": {"r²SCAN": 0.51, "HSE06": 0.56, "PBEsol": 0.48}, "initial-state_part_in_r²SCAN_eV": 0.46, "final-state_part_in_r²SCAN_eV": 0.05}], "in_r²SCAN": {"bader_charge_without_and_with_the_hole_e": [1.88, 2.27], "correction_for_the_hole's_images_already_included_eV": 1.74}}, {"line": "O 1s", "atom": "O5", "which_is": "surface O bonded to 3 In, and to Mg of the species", "atoms_like_it_with_itself": 1, "bond_lengths_ang": {"In": [2.14, 2.24, 2.29], "species Mg": [1.94]}, "height_over_the_clean_face's_outermost_heavy_atom_ang": -0.4, "binding_energy_eV": {"r²SCAN": 533.93, "HSE06": 533.88, "PBEsol": 534.11}, "shifts": [{"from": "the substrate's own line", "eV": {"r²SCAN": 0.06, "HSE06": 0.05, "PBEsol": 0.05}, "initial-state_part_in_r²SCAN_eV": -0.18, "final-state_part_in_r²SCAN_eV": 0.24}], "in_r²SCAN": {"bader_charge_without_and_with_the_hole_e": [-1.37, -0.85], "correction_for_the_hole's_images_already_included_eV": 1.86}}], "agreement_of_the_functionals": {"shifts_whose_sign_they_agree_on": 4, "shifts_whose_sign_they_disagree_on": 0, "other_shifts_within_0.1_eV_of_zero_in_one_or_more": 1, "their_mean_span": "0.08 eV, or 7% of the shifts' mean size"}, "clean_face's_top_atoms'_binding_energies_in_r²SCAN_eV": ["O bonded to H and 2 In, 0.0 Å deep: 535.39", "In bonded to 6 O, 1.2 Å deep: 448.66", "O bonded to H and 3 In, 0.3 Å deep: 536.43", "O bonded to 3 In, 0.8 Å deep: 533.67", "In bonded to 5 O, 1.3 Å deep: 448.44", "O bonded to 4 In, 2.2 Å deep: 533.57", "O bonded to 4 In, 1.9 Å deep: 534.00", "In bonded to 5 O, 1.7 Å deep: 448.78"], "structure": {"about": "In Å, with z along the outward normal. The atoms with lines are numbered, and the rest of the species and the slab's nearest atoms follow.", "cell_ang": [[14.324, 0.0, 0.0], [-7.162, 12.405, 0.0], [0.0, 0.0, 24.0]], "atoms": ["Mg1 0.00 0.00 0.00", "C2 -0.36 -0.44 2.27", "O3 -1.65 0.76 -0.70", "In4 -4.78 1.36 -2.85", "O5 0.80 0.26 -1.75", "C 0.88 0.25 2.16", "C 1.78 -0.58 1.43", "C 1.09 -1.76 1.07", "C -0.23 -1.67 1.59", "H 1.11 1.21 2.61", "H 2.81 -0.35 1.21", "H 1.49 -2.57 0.48", "H -1.00 -2.43 1.48", "H -1.24 -0.08 2.78", "H -2.25 1.33 -0.21", "O -6.59 0.49 -2.27", "O -2.84 2.02 -3.40", "O -5.04 1.34 -4.97", "In 2.40 1.23 -2.80", "In -0.93 1.47 -2.63", "O -4.89 3.42 -2.15", "In 0.66 -1.65 -2.92", "O -4.37 -0.85 -3.15", "H 4.16 0.37 -0.70", "O 2.19 -2.84 -2.02", "O -1.18 -0.44 -3.60", "O 2.53 -0.67 -3.79", "O 0.79 2.26 -3.78", "O -1.00 3.59 -2.10", "O 4.13 0.27 -1.65", "In -6.52 -1.44 -3.08", "In -3.12 2.47 -5.52", "O 2.45 3.24 -1.65", "In -4.47 -0.64 -5.61", "In -2.95 4.23 -2.57", "H 2.31 3.26 -0.70"]}, "run_times": ["the ground state of a slab in VASP, in PBEsol and then r²SCAN and then HSE06, with its answer to a field (148 atoms): 4,117 s on 16 vCPUs (AMD EPYC).", "a core hole of a slab in VASP, in PBEsol and then r²SCAN and then HSE06, 5 runs (148 atoms): 2,694 to 4,213 s each on 16 vCPUs (AMD EPYC, Intel Xeon)."]}